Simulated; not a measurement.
{"formula": "CrMnAl24", "space_group": "C2/m", "property": "electric field gradients and quadrupole couplings", "method": {"name": "r²SCAN", "program": "dft", "known_error": "In our tests on 74 crystals, none a known magnet or with a U, 83 quadrupole couplings lay typically 10% from the measured ones, but small ones can be far off, and in four salts with nearly degenerate d orbitals Fe's Mössbauer splittings were mostly 1.6 to 3 times too large."}, "notes": ["The gradients are for atoms at rest. Vzz is the tensor's principal value of largest size. A coupling is the size of eQVzz/h, for the isotope's tabulated quadrupole moment Q (Stone, IAEA, INDC(NDS)-0833, 2021). A site's number counts its element's sites in the structure's order.", "The gradients are those of the magnetic state, whose order, uneven filling of the orbitals or slight distortion can give a site a gradient or an asymmetry that the structure's symmetry forbids. Where it makes a site's atoms differ, the largest is given. An NQR line leaves out the hyperfine field of that order, which would split it.", "The remaining notes are on the crystal's structure and ground state.", "r²SCAN puts the magnetic metals Cr, Fe and Co too low in energy beside many of their compounds, so one that has been made can seem unstable, most of all where that element is among its competing phases.", "r²SCAN can give a metal moments that are too large, or that the real one lacks, and can choose the wrong order."], "caution": "Some of these results are doubtful; see the notes after them.", "values": {"sites": {"Cr": {"Vzz_1e21_V_per_m2": -0.29, "asymmetry": 0.01, "isotope": "53Cr", "quadrupole_coupling_size_MHz": 1.04, "highest_NQR_line_MHz": 0.518}, "Mn": {"Vzz_1e21_V_per_m2": null}, "Al1": {"Vzz_1e21_V_per_m2": -1.62, "asymmetry": 0.59, "Vzz_axis": "along c (towards a neighbouring Cr)", "isotope": "27Al", "quadrupole_coupling_size_MHz": 5.73, "highest_NQR_line_MHz": 1.62}, "Al2": {"Vzz_1e21_V_per_m2": -1.67, "asymmetry": 0.72, "Vzz_axis": "along a (towards a neighbouring Cr)", "isotope": "27Al", "quadrupole_coupling_size_MHz": 5.93, "highest_NQR_line_MHz": 1.64}, "Al3": {"Vzz_1e21_V_per_m2": -1.14, "asymmetry": 0.79, "Vzz_axis": "along a", "isotope": "27Al", "quadrupole_coupling_size_MHz": 4.03, "highest_NQR_line_MHz": 1.1}, "Al4": {"Vzz_1e21_V_per_m2": -1.19, "asymmetry": 0.97, "Vzz_axis": "along c", "isotope": "27Al", "quadrupole_coupling_size_MHz": 4.22, "highest_NQR_line_MHz": 1.12}, "Al5": {"Vzz_1e21_V_per_m2": -1.19, "asymmetry": 0.85, "Vzz_axis": "at 15° to its shortest bond (to Mn)", "isotope": "27Al", "quadrupole_coupling_size_MHz": 4.23, "highest_NQR_line_MHz": 1.15}, "Al6": {"Vzz_1e21_V_per_m2": -1.61, "asymmetry": 0.66, "Vzz_axis": "towards a neighbouring Cr", "isotope": "27Al", "quadrupole_coupling_size_MHz": 5.72, "highest_NQR_line_MHz": 1.6}, "Al7": {"Vzz_1e21_V_per_m2": -1.64, "asymmetry": 0.66, "Vzz_axis": "at 13° to its shortest bond (to Cr)", "isotope": "27Al", "quadrupole_coupling_size_MHz": 5.82, "highest_NQR_line_MHz": 1.63}, "Al8": {"Vzz_1e21_V_per_m2": -1.16, "asymmetry": 0.86, "Vzz_axis": "at 14° to its shortest bond (to Mn)", "isotope": "27Al", "quadrupole_coupling_size_MHz": 4.13, "highest_NQR_line_MHz": 1.12}}}, "structure": {"cell": {"a": 10.559, "b": 7.459, "c": 10.549, "beta": 89.97}, "sites": [["Cr", "2a", 0, 0, 0], ["Mn", "2d", 0, 0.5, 0.5], ["Al", "4i", 0.058, 0, 0.245], ["Al", "4i", 0.2444, 0, 0.0585], ["Al", "4i", 0.2545, 0, 0.4412], ["Al", "4i", 0.4408, 0, 0.2549], ["Al", "8j", 0.093, 0.196, 0.5931], ["Al", "8j", 0.0933, 0.3036, 0.0932], ["Al", "8j", 0.1516, 0.1866, 0.8484], ["Al", "8j", 0.1522, 0.3138, 0.3477]], "relaxed_in": "r²SCAN", "starting_structure": "a calculated one from the Materials Project"}, "ground_state": {"method": "r²SCAN", "program": "dft", "energy_above_hull_meV_per_atom": 11, "magnetic_order": "antiferromagnetic"}, "notes_on_the_results": {"notes": ["In 10²¹ V/m², Vzz comes out as +0.39 (asymmetry 0.52) at Mn. That isn't given as a value, since it changes much with the k-points.", "By Löwdin's projections, Al1's p orbital along the axis of Vzz holds 0.75 electrons, and the two across it 0.67 each on average; Al2's p orbital along the axis of Vzz holds 0.76 electrons, and the two across it 0.67 each on average; Al7's p orbital along the axis of Vzz holds 0.75 electrons, and the two across it 0.67 each on average. These counts move charge from anions to cations, so they compare only between sites with like neighbours, and to about 0.03 electron. In our tests an imbalance of under 0.2 electron followed the gradient poorly.", "At Cr, a coarser mesh of k-points may change the gradient by up to a quarter, or by 0.04 × 10²¹ V/m² where it is small.", "Where the asymmetry is near 1, Vzz's sign and axis say little."]}, "run_times": {"this_property": ["r²SCAN single point with electric field gradients, 2 runs (52 atoms, spin-polarised): 2.5 min (72 k-points) and 3.9 min (128 k-points) on 16 vCPUs (AMD EPYC).", "r²SCAN single point (52 atoms, 120 k-points, spin-polarised): 4.2 min on 16 vCPUs (AMD EPYC).", "Together these used 2.8 vCPU-hours."]}}